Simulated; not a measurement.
{"step": "CH3CH2OH* → CH2CH2OH* + H*", "covered_by": "(Cp)*, 3 in the cell, or 1.9 a nm²", "abbreviations": {"Cp": "cyclopentadienyl, C5H5"}, "face": "Rh(111)", "about": "Part of a network of reactions for the thermal atomic layer deposition of Rh on itself. The slab was cut from the crystal at rev-vdW-DF2's lattice (a = 3.811 Å), and is 6.6 Å thick, with its lowest 50% of atoms held. In rev-vdW-DF2's tests of this slab with Cl, CO and an adatom, a finer k-mesh than the energies' moved an energy of adsorption by up to 0.01 eV (0.6%), a wider cell (where the site was the same) by 0.04 eV (2.1%), and more held layers by 0.06 eV (3.0%), where the percentages are of those energies' mean size. The clean slab has no moment in rev-vdW-DF2, but r²SCAN+rVV10 has a magnetic state that is 3 meV an atom lower, which isn't used.", "method": "Plane-wave PAW DFT in our DFT code. rev-vdW-DF2 made the structures and vibrations, from starts that learned potentials proposed, and r²SCAN+rVV10, optB88-vdW and RPBE are single points on those structures. optB88-vdW is close kin to rev-vdW-DF2, so their agreement shows little. RPBE has no dispersion, so it binds large fragments too weakly, to the slab and to each other. A star marks what is adsorbed. Energies are electronic, with no zero-point energy unless they say so. PET-MAD ran with D3 dispersion. The slab is Rh100, with its lowest 50 atoms held, in a cell of 1.57 nm² by 25 Å, with a dipole correction. Its k-mesh is 2×2 shifted for structures and 3×3 for energies, which are extrapolated from a Gaussian smearing of 0.2 eV. Each energy had a search for lower electronic states. rev-vdW-DF2's also tested for a magnet, and the other methods have spin only where it found one. In a bond or a structure the slab's atoms are marked (s) and the layer's (l), and z is from the slab's highest atom under the layer alone. Atoms count as bonded within 1.22 times the sum of their covalent radii plus 0.1 Å, and hollows of different stacking aren't told apart. Wavenumbers are with the slab held still, so by the reduced mass the stretch of a bond to one of its atoms is too low, by up to about half where that atom is much the lighter. The layer is held still too, so the stretch of a heavy atom's bond to one of its light atoms can be several times too low. The layer's copies are spectators, and whatever the equation names is added to them. Every structure has that same count, which stay whole on the slab but are arranged anew, and its energy is taken against the layer alone, as its own search arranged it, which needn't be the lowest way. What is added can squeeze the spectators into the rest of a small cell, which can cost more than on a wide face at this coverage. Only a metal atom that is added, bare or in a complex, may bond to spectators, and not if one of its ligands is their like. Any other bond to one counts as another species, and so as another step. Whether such a layer would form, or last at a process's temperature, isn't tested here. Each reactant and product is at its lowest found, in a cell of its own with the whole layer.", "the_layer_alone_in_rev-vdW-DF2": {"copies_by_their_bonds": {"C to 1 Rh (×5)": 3}}, "search": "The learned potential PET-MAD began 18 scans and 40 guesses with the bonds half made, tried tops in 64 further arrangements of the spectators, and refined the lowest. DFT tried 3 of its lowest paths, and a lower one may exist. Moves between sites, of the spectators too, are taken to be faster than the step.", "known_errors": ["Against 15 barriers of small molecules on Ru, Rh, Ir and NiAl, derived from measurements (three are those of functionals that match molecular beams, one of them RPBE), the mean absolute error was 0.41 eV (46% of the mean size) in rev-vdW-DF2, 0.50 (55%) in r²SCAN+rVV10, 0.35 (39%) in optB88-vdW and 0.16 (18%) in RPBE. On average rev-vdW-DF2 put the 7 from the gas 0.56 eV (77%) too low, the 5 splittings on the surface 0.29 eV (31%) too low and the 3 recombinations 0.28 eV (22%) too high. In rev-vdW-DF2, 29 differences between them of over 0.2 eV (0.87 on average) were 58% off, and 86% had the right sign. So rev-vdW-DF2 missed our pass mark (0.2 eV and 25%, with differences under 50% off and 85% right in sign). RPBE met it. Trends between faces are barely tested. No measured case had a halogen, a precursor or a large ligand, or was on Mo or a silicide.", "That check is of clean faces. Among spectators only two values were checked, water's binding among O on Ru and CO's barrier to burning among O on Rh (with 0.44 of a layer, against the measured 0.5), and the mean absolute error was 0.18 eV (20% of the mean size) in rev-vdW-DF2, 0.33 (37%) in r²SCAN+rVV10, 0.18 (21%) in optB88-vdW and 0.27 (30%) in RPBE. These are too few for a pass.", "A lower arrangement may exist. A fragment that is no step's reactant has seldom had such a start.", "Of 161 random states and tops on covered faces, a search twice as long from another seed found one lower by over 0.1 eV for 29 (18%), by 1.12 eV at most, and only a higher one for 25. It found one for 1 of the 2 that had none.", "In 14 random cases with no spin in the narrower cells, VASP's r²SCAN+rVV10 gave the saddles' heights over their two ends within 0.008 eV of this program's on average (1.0% of their mean size), and 0.04 eV at worst."], "outcome": "The top is a saddle that was converged on DFT's forces, with a negative curvature along its mode. DFT relaxations from its two sides gave the structures before and after it. Those could stop at 0.05 eV/Å, so either may be a shelf and no true minimum.", "top_above_the_reactants_eV": {"covered": {"rev-vdW-DF2": 0.72, "r²SCAN+rVV10": 0.67, "optB88-vdW": 0.82, "RPBE": 1.03, "range": "0.36 eV, 44% of their mean size (0.15 eV without RPBE)"}, "clean": {"rev-vdW-DF2": 0.64, "r²SCAN+rVV10": 0.59, "optB88-vdW": 0.74, "RPBE": 0.91}}, "top_above_the_free_molecule_eV": {"covered": {"rev-vdW-DF2": 0.09, "r²SCAN+rVV10": -0.12, "optB88-vdW": 0.11, "RPBE": 1.29, "range": "1.41 eV, 350% of their mean size (0.23 eV without RPBE)", "signs": "differ"}, "clean": {"rev-vdW-DF2": -0.12, "r²SCAN+rVV10": -0.36, "optB88-vdW": -0.07, "RPBE": 0.96}}, "top_above_the_products_eV": {"covered": {"rev-vdW-DF2": 0.72, "r²SCAN+rVV10": 0.79, "optB88-vdW": 0.73, "RPBE": 0.63, "range": "0.16 eV, 22% of their mean size (0.07 eV without RPBE)"}, "clean": {"rev-vdW-DF2": 0.68, "r²SCAN+rVV10": 0.74, "optB88-vdW": 0.7, "RPBE": 0.63}}, "reaction_energy_eV": {"covered": {"rev-vdW-DF2": 0.0, "r²SCAN+rVV10": -0.12, "optB88-vdW": 0.09, "RPBE": 0.4, "range": "0.52 eV, 341% of their mean size (0.21 eV without RPBE)", "signs": "differ"}, "clean": {"rev-vdW-DF2": -0.04, "r²SCAN+rVV10": -0.15, "optB88-vdW": 0.05, "RPBE": 0.28}}, "rise_of_the_top_from_the_clean_face_eV": {"rev-vdW-DF2": 0.21, "r²SCAN+rVV10": 0.24, "optB88-vdW": 0.17, "RPBE": 0.33, "range": "0.16 eV, 67% of their mean size (0.07 eV without RPBE)", "signs": "agree"}, "rates": {"about": "By transition-state theory, at kT/h over the highest in free energy of the top and the two sides, with no tunnelling, diffusion or count of equivalent paths. Where two fragments meet, a constant is per site, and is to be multiplied by both coverages. The adsorbate's atoms vibrate harmonically on a rigid slab, with imaginary modes and those under 50 cm⁻¹ raised to that, which understates the entropy of what is loosely bound. They leave out the layer's own vibrations and the entropy of its arrangements.", "°C": [200, 300, 400], "forward": {"rev-vdW-DF2_zero_point_change_to_the_top_eV": -0.15, "rev-vdW-DF2_prefactor_over_the_top_at_300_°C_per_s": "1.0e+12", "log10_rate_constant_per_s": {"rev-vdW-DF2": [6.0, 7.1, 7.8], "r²SCAN+rVV10": [6.5, 7.5, 8.2], "optB88-vdW": [4.9, 6.1, 7.1], "RPBE": [2.6, 4.3, 5.5], "range": [3.9, 3.2, 2.7], "range_without_RPBE": [1.6, 1.4, 1.1]}}, "backward": {"rev-vdW-DF2_zero_point_change_to_the_top_eV": -0.02, "rev-vdW-DF2_prefactor_over_the_top_at_300_°C_per_s": "1.5e+13", "log10_rate_constant_per_s": {"rev-vdW-DF2": [5.7, 7.1, 8.0], "r²SCAN+rVV10": [4.9, 6.4, 7.4], "optB88-vdW": [5.5, 6.9, 7.9], "RPBE": [6.6, 7.8, 8.7], "range": [1.7, 1.4, 1.3], "range_without_RPBE": [0.8, 0.7, 0.6]}}, "from_the_gas": {"about": "Of an ideal gas that is trapped at every collision, and then either leaves or takes this step, on 15 sites a nm². It assumes a free way to where the path begins, which may be a ready hole in the layer, so the real chance may be orders of magnitude lower.", "collisions_per_site_and_s_at_10_Pa": [12000.0, 11000.0, 10000.0], "log10_chance_per_collision_if_the_way_in_is_free": {"rev-vdW-DF2": [-4.3, -4.2, -4.2], "r²SCAN+rVV10": [-2.1, -2.4, -2.6], "optB88-vdW": [-4.5, -4.4, -4.3], "RPBE": [-17.0, -14.7, -13.1], "range": [14.9, 12.3, 10.5], "range_without_RPBE": [2.4, 2.0, 1.7]}}}, "in_rev-vdW-DF2": {"apart": {"CH3CH2OH*": "no bond to the slab", "CH2CH2OH*": "C to 1 Rh; O to 1 Rh", "H*": "H to 3 Rh"}, "along_the_path": {"before": {"eV_against_the_top_on_the_structures_mesh": -0.7, "parting_C1–H3_Å": 1.1, "bonded": "no bond to the slab"}, "top": {"eV_against_the_top_on_the_structures_mesh": 0.0, "parting_C1–H3_Å": 1.49, "bonded": "C to 1 Rh; H to 1 Rh; O to 1 Rh"}, "after": {"eV_against_the_top_on_the_structures_mesh": -0.58, "parting_C1–H3_Å": 2.47, "bonded": "C to 1 Rh; H to 3 Rh; O to 1 Rh"}}, "at_the_top": {"bonds_to_the_slab_Å": {"C1–Rh(s)": [2.25], "H3–Rh(s)": [1.66], "O8–Rh(s)": [2.33]}, "own_bonds_Å": {"C1–H2": 1.1, "C1–H4": 1.1, "C1–C5": 1.51, "C5–H6": 1.1, "C5–H7": 1.11, "C5–O8": 1.45, "O8–H9": 0.99}, "bader_charge_e": -0.06, "bader_charges_e": {"C1": -0.14, "H2": 0.03, "H3": 0.03, "H4": 0.02, "C5": 0.46, "H6": 0.02, "H7": 0.01, "O8": -1.04, "H9": 0.54}, "work_function_eV": {"the_layer_alone": 4.02, "with_it": 3.74}, "wavenumbers_cm-1": "919i 80 111 119 166 226 349 380 472 514 715 879 902 1027 1041 1134 1207 1281 1348 1377 1422 1725 2884 2918 2938 2957 3419", "to_the_nearest_spectators_Å": ["O8–H(l) 2.53", "H6–H(l) 3.08", "H9–H(l) 3.30"], "structure_Å": "C1 0.00 0.00 2.22; H2 -1.02 0.40 2.28; H3 0.61 -0.90 1.20; H4 0.00 -0.92 2.82; C5 1.03 0.95 2.78; H6 2.06 0.57 2.60; H7 0.89 1.08 3.87; O8 1.01 2.27 2.18; H9 0.08 2.56 2.09; Rh(s) -0.06 0.00 -0.03; Rh(s) 1.30 2.33 -0.14; H(l) 3.29 3.36 2.35; H(l) 4.55 -1.22 2.37; H(l) -1.60 5.38 2.43"}}, "notes": ["CH3CH2OH* is bound differently on the clean face (O to 1 Rh), so the two faces' values are of unlike states.", "Some of the clean face's values are from a cell of another width.", "In RPBE the reactant lies above the free molecule at this structure, so barriers and rates from that state mean little there."], "doubts": ["The barrier to getting through the layer from the gas has no estimate here, and may be what limits this step."], "run_times": ["a search for a fragment's layers with the learned potential PET-MAD (160 atoms): 1,438 s on 16 vCPUs (AMD EPYC).", "anneals by molecular dynamics, and relaxations with a learned potential, and not DFT (130 atoms): 100 s on one shared H100.", "relaxations with a learned potential, and not DFT (130 atoms): 1 s on one shared H100.", "rev-vdW-DF2 relaxation of a slab in our DFT code, 4 runs (130 atoms): 118 to 147 s each on 16 vCPUs (AMD EPYC).", "rev-vdW-DF2 single point on a slab in our DFT code, with a search for lower electronic states, 3 runs (130 to 139 atoms): 117 to 3,717 s each on 16 vCPUs (AMD EPYC, Intel Xeon).", "a search for a fragment's poses with the learned potential PET-MAD (109 atoms): 846 s on 16 vCPUs (AMD EPYC).", "a search for a step's saddles with the learned potential PET-MAD, 2 runs (109 to 139 atoms): 491 to 909 s each on 16 vCPUs (AMD EPYC, Intel Xeon).", "a search for a fragment's poses among spectators with the learned potential PET-MAD (139 atoms): 524 s on 16 vCPUs (Intel Xeon).", "rev-vdW-DF2 search for a saddle and its ends in our DFT code, with the learned potential PET-MAD choosing the steps (139 atoms): 3,190 s on 16 vCPUs (Intel Xeon).", "r²SCAN+rVV10 single point on a slab in our DFT code, with a search for lower electronic states, 2 runs (130 to 139 atoms): 287 to 440 s each on 16 vCPUs (AMD EPYC).", "optB88-vdW single point on a slab in our DFT code, with a search for lower electronic states, 2 runs (130 to 139 atoms): 89 to 189 s each on 16 vCPUs (AMD EPYC, Intel Xeon).", "RPBE single point on a slab in our DFT code, with a search for lower electronic states, 2 runs (130 to 139 atoms): 79 to 128 s each on 16 vCPUs (AMD EPYC, Intel Xeon).", "rev-vdW-DF2 force constants of an adsorbate by finite differences in our DFT code, 2 runs (139 atoms): 767 to 5,004 s each on 16 vCPUs (AMD EPYC, Intel Xeon)."]}